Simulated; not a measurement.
{"formula": "YHf2Ni9", "space_group": "R-3m", "property": "electric field gradients and quadrupole couplings", "method": {"name": "r²SCAN", "program": "our DFT code", "known_error": "In our tests on 74 crystals, none a known magnet or with a U, 83 quadrupole couplings lay typically 10% from the measured ones, but small ones can be far off, and in four salts with nearly degenerate d orbitals Fe's Mössbauer splittings were mostly 1.6 to 3 times too large."}, "notes": ["The gradients are for atoms at rest. Vzz is the tensor's principal value of largest size. A coupling is the size of eQVzz/h, for the isotope's tabulated quadrupole moment Q (Stone, IAEA, INDC(NDS)-0833, 2021). A site's number counts its element's sites in the structure's order.", "Spin–orbit coupling is left out, which can move the gradients at and beside Hf. In our tests it moved some heavy elements' by next to nothing, and Bi's in Bi₂Se₃ by over half.", "The gradients are those of the magnetic state, whose order, uneven filling of the orbitals or slight distortion can give a site a gradient or an asymmetry that the structure's symmetry forbids. Where it makes a site's atoms differ, the largest is given. An NQR line leaves out the hyperfine field of that order, which would split it."], "caution": "Some of these results are doubtful; see the notes after them.", "values": {"sites": {"Y": {"Vzz_1e21_V_per_m2": 5.38, "asymmetry": 0.0}, "Hf": {"Vzz_1e21_V_per_m2": 5.45, "asymmetry": 0.0, "Vzz_axis": "along c", "isotope": "177Hf", "quadrupole_coupling_size_MHz": 444, "highest_NQR_line_MHz": 95.2}, "Ni1": {"Vzz_1e21_V_per_m2": -1.89, "asymmetry": 0.0, "isotope": "61Ni", "quadrupole_coupling_size_MHz": 7.39, "highest_NQR_line_MHz": 3.69}, "Ni2": {"Vzz_1e21_V_per_m2": 0.26, "asymmetry": 0.0, "isotope": "61Ni", "quadrupole_coupling_size_MHz": 1.02, "highest_NQR_line_MHz": 0.508}, "Ni3": {"Vzz_1e21_V_per_m2": -3.9, "asymmetry": 0.27, "isotope": "61Ni", "quadrupole_coupling_size_MHz": 15.3, "highest_NQR_line_MHz": 7.73}}}, "structure": {"cell": {"a": 4.836, "c": 23.514}, "sites": [["Y", "3a", 0, 0, 0], ["Hf", "6c", 0, 0, 0.14], ["Ni", "3b", 0, 0, 0.5], ["Ni", "6c", 0, 0, 0.3338], ["Ni", "18h", 0.1642, 0.8358, 0.2478]], "relaxed_in": "r²SCAN", "starting_structure": "a calculated one from the Alexandria database"}, "ground_state": {"method": "r²SCAN", "program": "our DFT code", "energy_above_hull_meV_per_atom": 40, "magnetic_order": "ferromagnetic", "kind_of_order_is_decided_in_this_method": false}, "notes_on_the_results": {"notes": ["The gradient at Ni1, Ni2 and Ni3 is less sure than the known error says. In our repeats of gradients over 0.3 × 10²¹ V/m² that passed our other checks, our DFT code's and VASP's sizes differed by over a quarter at 17 of 48 sites of Ni and 12 of 44 of Ir, against 4% of all others.", "At Y, Ni1, Ni2 and Ni3, a coarser mesh of k-points may change the gradient by up to a quarter, or by 0.04 × 10²¹ V/m² where it is small.", "The remaining notes are on the crystal's structure and ground state.", "The magnetic order is undecided, since the lowest states are too close to rank with confidence. DFT often gives a metal weak moments that the real one lacks, so this one's may not be real."]}, "run_times": {"this_property": ["Our DFT code, r²SCAN single point with electric field gradients, 2 runs (12 atoms, spin-polarised): 69 s (500 k-points) and 2.0 min (1,323 k-points) on 16 vCPUs (Intel Xeon)."]}}